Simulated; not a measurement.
{"material": "amorphous Y₂O₃", "defect": "interstitial Ni", "method": "These results are calculated by density functional theory, in the hybrid HSE06 unless a key names another functional. The film is modelled by 6 periodic cells, with no surface, which were chosen from 12 for a low energy and a wide gap. First the learned potential PET-MAD-S 1.6 quenched them from the melt at about 600 K/ps, with springs to keep hot anions from pairing. r²SCAN then aged each by keeping whichever of over 100 local disturbances lowered it, and r²SCAN+rVV10 relaxed it to zero stress. Plain r²SCAN then relaxed its atoms once more. Each site is a random hollow of a cell. The film only relaxes about the defect, and isn't melted or annealed with it, so an impurity that was there during growth may be bonded otherwise. The search can move the defect by a bond or more, and to another place at each charge. Our plane-wave PAW DFT code relaxed each charge at fixed volume and spin, first in r²SCAN (500 eV) from distorted starts and from the neighbouring charges' structures, and then in HSE06 (450 eV) from the best of those, and at some sites also from the bond that two holes make in the cell with nothing added, at the k-point (¼, ¼, ¼), with Γ too for the band edges. Spin–orbit coupling and zero-point motion are left out. Charged cells have Kumagai and Oba's correction, and vertical levels that of Gake et al., both in our own code, with the film's dielectric constants from perturbation theory in r²SCAN, at Γ in one to three of its cells. A carrier that is trapped away from the defect gets a point charge of its own, even in a neutral cell. Where such a neutral has one pair and no spin, the defect's point charge is shifted by the dipole of the ions' moves. With a distant carrier the correction is rough, and can be off by more than the error stated below.", "known_error": "In our tests, mostly on vacancies, H and main-group guests in oxides and nitrides, a site's thermodynamic level in HSE06 moved by 0.05 eV in VASP at the same structures (root mean square), by 0.2 in a cell four times as large, and by 0.2 with 60% more starts, which moved a mean of six sites by 0.1. Most hardly moved, and a few by 1 eV or more. Those starts moved HSE06's vertical levels by 0.4 eV, and formation energies in both HSE06 and r²SCAN by 0.2, apart from two sites in Si₃N₄. Where we compared them, HSE06's gaps of such cells lay from about 1.5 eV under measured ones (SiO₂ and AlN) to about 1 over (Nb₂O₅), so whether a level near an edge is in a real film's gap isn't settled.", "check_against_measurements": "In HSE06, eleven vertical levels in amorphous oxides were 0.9 eV from measured absorption, photoemission and detrapping energies (root mean square), which misses our bar of 0.6, though an absorption also has the attraction that these leave out. The error in a change was 1.2 eV, against 2.1 for predicting none. HSE06's thermodynamic levels in two silicate glasses failed against redox potentials in melts: under 80% of pairs were in order, and changes were worse than predicting none. A melt compensates each charge and these cells don't, and the errors follow the defect's charge, by about 1 eV for each unit.", "definitions": "A level is the Fermi level at which two relaxed charges are equal in energy, whatever barrier lies between them. A vertical level keeps the atoms of its first charge, and has no attraction between electron and hole. Each method's edges are its own highest filled and lowest empty levels of the same cell with nothing added. They can be tail states, and they and the film's own traps can lie on the miscoordinated atoms that a fast quench leaves. U is the level at which a charge gains an electron less that at which it loses one. It is given only at sites where every carrier is on or beside the defect, and the spin on the Ni changes in both steps with no bond between anions made or broken, so its mean needn't be the difference of the mean levels. A carrier counts as spread if under about half of it lies in a sphere of 15 atoms' volume. So small a cell can't hold a shallow, hydrogen-like state. A state with no unpaired electron is spin-restricted. Some vertical levels' final states were also tried with two unpaired electrons, of parallel or opposed spins, and the lowest that is on or beside the defect counts. Each method has its own state of each charge, which is the lowest that it found before any correction, except that one with a spread carrier has to be 0.7 eV lower to count, and one with a carrier trapped elsewhere 0.5 eV. Charges that weren't tried can be lower, as the film itself can trap further carriers. A bond is any contact within 0.45 Å of the covalent radii's sum that no third atom bridges at over 80°. But two cations, or two anions, that have two N or O neighbours in common count as bonded only if they share a filled orbital near the gap. Formation energies have the Fermi level at the method's own valence edge, and exchange atoms with fcc Ni. They leave out what the glass itself gained, where undoing the defect shows a gain. If the Ni held all the change, its formal valence would be the charge.", "charges_tried": ["+4", "+3", "+2", "+1", "0"], "sites": 5, "further_sites_left_out_as_their_cells_began_to_crystallise_in_the_search": ["site 3 of 6"], "levels": [{"charges": "+4/+3", "above_valence_edge_in_hse06_ev": null, "below_conduction_edge_in_hse06_ev": null, "above_valence_edge_by_site_in_hse06_ev": [0.76, -0.3, 1.55, 0.63, null], "above_valence_edge_where_all_carriers_are_on_or_beside_the_defect_in_hse06_ev": {"mean": -0.3, "sites": 1}, "above_valence_edge_in_r2scan_ev": {"mean": -0.14, "standard_deviation": 0.45, "sites": 5}, "notes_on_hse06": ["At 3 of the 5 sites a carrier lies mainly on the film's atoms beyond the defect's first neighbours at charge +4, in a trap that the film has anyway or that the defect made.", "At 1 of the 5 sites it lies below the valence edge, so charge +4 is at best metastable.", "At 1 of the 5 sites there is no value, as our model of point charges can't reliably place the carriers of charge +4."]}, {"charges": "+3/+2", "above_valence_edge_in_hse06_ev": {"mean": 0.75, "standard_deviation": 0.27, "sites": 5}, "below_conduction_edge_in_hse06_ev": {"mean": 4.43, "standard_deviation": 0.15, "sites": 5}, "above_valence_edge_by_site_in_hse06_ev": [1.17, 0.85, 0.52, 0.59, 0.62], "above_valence_edge_in_r2scan_ev": {"mean": 0.41, "standard_deviation": 0.3, "sites": 5}}, {"charges": "+2/+1", "above_valence_edge_in_hse06_ev": {"mean": 2.6, "standard_deviation": 0.35, "sites": 5}, "below_conduction_edge_in_hse06_ev": {"mean": 2.58, "standard_deviation": 0.29, "sites": 5}, "above_valence_edge_by_site_in_hse06_ev": [3.1, 2.47, 2.17, 2.47, 2.78], "above_valence_edge_in_r2scan_ev": {"mean": 1.77, "standard_deviation": 0.4, "sites": 5}}, {"charges": "+1/0", "above_valence_edge_in_hse06_ev": {"mean": 3.71, "standard_deviation": 0.14, "sites": 5}, "below_conduction_edge_in_hse06_ev": {"mean": 1.47, "standard_deviation": 0.22, "sites": 5}, "above_valence_edge_by_site_in_hse06_ev": [3.77, 3.62, 3.5, 3.83, 3.8], "above_valence_edge_in_r2scan_ev": {"mean": 2.58, "standard_deviation": 0.13, "sites": 5}}, {"charges": "+4/+2", "above_valence_edge_in_hse06_ev": null, "below_conduction_edge_in_hse06_ev": null, "above_valence_edge_by_site_in_hse06_ev": [0.97, 0.28, 1.03, 0.61, null], "above_valence_edge_where_all_carriers_are_on_or_beside_the_defect_in_hse06_ev": {"mean": 0.28, "sites": 1}, "above_valence_edge_in_r2scan_ev": {"mean": 0.14, "standard_deviation": 0.22, "sites": 5}, "notes_on_hse06": ["At 3 of the 5 sites a carrier lies mainly on the film's atoms beyond the defect's first neighbours at charge +4, in a trap that the film has anyway or that the defect made.", "At 1 of the 5 sites there is no value, as our model of point charges can't reliably place the carriers of charge +4."]}], "vertical_levels": [{"from_charge": "+4", "to_charge": "+3", "above_valence_edge_in_hse06_ev": {"mean": 0.85, "sites": 1}, "below_conduction_edge_in_hse06_ev": {"mean": 4.37, "sites": 1}, "above_valence_edge_by_site_in_hse06_ev": [null, 0.85, null, null, null], "notes_on_hse06": ["At 4 of the 5 sites there is no value, as a carrier lay away from the defect, the orbital nearest the gap wasn't the defect's, the changed state wasn't found on it, a calculation failed, or a relaxed state is in doubt. Any mean leaves such sites out."]}, {"from_charge": "+3", "to_charge": "+2", "above_valence_edge_in_hse06_ev": {"mean": 2.16, "standard_deviation": 0.35, "sites": 5}, "below_conduction_edge_in_hse06_ev": {"mean": 3.01, "standard_deviation": 0.23, "sites": 5}, "above_valence_edge_by_site_in_hse06_ev": [2.7, 2.29, 1.82, 1.94, 2.08]}, {"from_charge": "+2", "to_charge": "+3", "above_valence_edge_in_hse06_ev": {"mean": -0.34, "standard_deviation": 0.15, "sites": 2}, "below_conduction_edge_in_hse06_ev": {"mean": 5.65, "standard_deviation": 0.02, "sites": 2}, "above_valence_edge_by_site_in_hse06_ev": [-0.23, -0.44, null, null, null], "notes_on_hse06": ["At 2 of the 5 sites it lies within the valence band.", "At 3 of the 5 sites there is no value, as a carrier lay away from the defect, the orbital nearest the gap wasn't the defect's, the changed state wasn't found on it, or a calculation failed. Any mean leaves such sites out."]}, {"from_charge": "+2", "to_charge": "+1", "above_valence_edge_in_hse06_ev": {"mean": 4.23, "standard_deviation": 0.46, "sites": 5}, "below_conduction_edge_in_hse06_ev": {"mean": 0.95, "standard_deviation": 0.43, "sites": 5}, "above_valence_edge_by_site_in_hse06_ev": [4.85, 3.66, 3.92, 4.3, 4.41]}, {"from_charge": "+1", "to_charge": "+2", "above_valence_edge_in_hse06_ev": {"mean": 1.24, "standard_deviation": 0.37, "sites": 5}, "below_conduction_edge_in_hse06_ev": {"mean": 3.94, "standard_deviation": 0.29, "sites": 5}, "above_valence_edge_by_site_in_hse06_ev": [1.73, 1.17, 0.83, 0.98, 1.48]}, {"from_charge": "+1", "to_charge": "0", "above_valence_edge_in_hse06_ev": {"mean": 4.99, "standard_deviation": 0.1, "sites": 2}, "below_conduction_edge_in_hse06_ev": {"mean": 0.09, "standard_deviation": 0.2, "sites": 2}, "above_valence_edge_by_site_in_hse06_ev": [null, null, 4.92, 5.06, null], "notes_on_hse06": ["At 3 of the 5 sites there is no value, as a carrier lay away from the defect, the orbital nearest the gap wasn't the defect's, the changed state wasn't found on it, or a calculation failed. Any mean leaves such sites out.", "At 1 of the 5 sites it lies within the conduction band."]}, {"from_charge": "0", "to_charge": "+1", "above_valence_edge_in_hse06_ev": {"mean": 2.29, "standard_deviation": 0.21, "sites": 5}, "below_conduction_edge_in_hse06_ev": {"mean": 2.89, "standard_deviation": 0.25, "sites": 5}, "above_valence_edge_by_site_in_hse06_ev": [2.45, 1.96, 2.41, 2.42, 2.21]}], "u_by_charge_in_hse06_ev": {"+3": {"mean": 1.15, "sites": 1}, "+2": {"mean": 1.85, "standard_deviation": 0.22, "sites": 5}, "+1": {"mean": 1.11, "standard_deviation": 0.28, "sites": 5}}, "states_in_hse06": [{"charge": "+4", "sites_by_where_its_carriers_lie": {"some trapped elsewhere in the film": 4, "on or beside the defect": 1}, "sites_where_it_is_the_lowest_of_the_charges_tried_somewhere_in_the_gap": 3, "sites_where_the_lowest_charge_is_unknown_as_one_has_no_energy": 1, "sites_by_unpaired_electrons": {"2": 3, "4": 1, "0": 1}, "sites_by_element_with_most_spin": {"Ni": 4}, "sites_with_a_new_bond_between_anions": {"O–O": 3}, "the_guests_spin_and_bonds_are_of": "the 1 of these sites with no carrier elsewhere", "bonds_of_the_added_Ni": {"O": {"mean_number": 5.0, "mean_length_angstrom": 1.83}}, "formation_energy_in_r2scan_ev": {"mean": -2.81, "standard_deviation": 0.79, "sites": 5}}, {"charge": "+3", "sites_by_where_its_carriers_lie": {"on or beside the defect": 5}, "sites_where_it_is_the_lowest_of_the_charges_tried_somewhere_in_the_gap": 2, "sites_where_the_lowest_charge_is_unknown_as_one_has_no_energy": 1, "sites_by_unpaired_electrons": {"1": 3, "3": 2}, "sites_by_element_with_most_spin": {"Ni": 5}, "spin_on_the_added_Ni_where_the_state_has_unpaired_electrons": {"mean": 1.35, "standard_deviation": 0.6, "sites": 5}, "bonds_of_the_added_Ni": {"O": {"mean_number": 4.4, "mean_length_angstrom": 1.89}}, "formation_energy_in_r2scan_ev": {"mean": -2.95, "standard_deviation": 0.75, "sites": 5}}, {"charge": "+2", "sites_by_where_its_carriers_lie": {"on or beside the defect": 5}, "sites_where_it_is_the_lowest_of_the_charges_tried_somewhere_in_the_gap": 4, "sites_where_the_lowest_charge_is_unknown_as_one_has_no_energy": 1, "sites_by_unpaired_electrons": {"2": 5}, "sites_by_element_with_most_spin": {"Ni": 5}, "spin_on_the_added_Ni_where_the_state_has_unpaired_electrons": {"mean": 1.7, "standard_deviation": 0.03, "sites": 5}, "bonds_of_the_added_Ni": {"O": {"mean_number": 4.0, "mean_length_angstrom": 2.0}, "Y": {"mean_number": 0.2, "mean_length_angstrom": 3.05}}, "formation_energy_in_r2scan_ev": {"mean": -2.54, "standard_deviation": 0.5, "sites": 5}}, {"charge": "+1", "sites_by_where_its_carriers_lie": {"on or beside the defect": 5}, "sites_where_it_is_the_lowest_of_the_charges_tried_somewhere_in_the_gap": 4, "sites_where_the_lowest_charge_is_unknown_as_one_has_no_energy": 1, "sites_by_unpaired_electrons": {"1": 5}, "sites_by_element_with_most_spin": {"Ni": 5}, "spin_on_the_added_Ni_where_the_state_has_unpaired_electrons": {"mean": 0.95, "standard_deviation": 0.02, "sites": 5}, "bonds_of_the_added_Ni": {"O": {"mean_number": 3.2, "mean_length_angstrom": 2.01}, "Y": {"mean_number": 0.4, "mean_length_angstrom": 3.14}}, "formation_energy_in_r2scan_ev": {"mean": -0.77, "standard_deviation": 0.28, "sites": 5}}, {"charge": "0", "sites_by_where_its_carriers_lie": {"on or beside the defect": 5}, "sites_where_it_is_the_lowest_of_the_charges_tried_somewhere_in_the_gap": 4, "sites_where_the_lowest_charge_is_unknown_as_one_has_no_energy": 1, "sites_by_unpaired_electrons": {"0": 5}, "bonds_of_the_added_Ni": {"O": {"mean_number": 2.0, "mean_length_angstrom": 1.87}, "Y": {"mean_number": 2.0, "mean_length_angstrom": 2.89}}, "formation_energy_in_r2scan_ev": {"mean": 1.81, "standard_deviation": 0.24, "sites": 5}}], "film": {"cells": 6, "atoms_in_a_cell": {"O": 63, "Y": 42}, "atoms_of_all_its_cells_by_number_of_bonds_in_r2scan": {"O": {"3": 35, "4": 296, "5": 45, "6": 2}, "Y": {"5": 39, "6": 160, "7": 53}}, "density_in_r2scan_rvv10_g_per_cm3": 5.09, "static_dielectric_constant_in_r2scan": 17.94, "electronic_dielectric_constant_in_r2scan": 3.91, "gap_in_hse06_ev": 5.2, "gap_in_r2scan_ev": 4.19, "cells_found_to_trap_one_hole_stably_with_nothing_added_in_hse06": "6 of 6", "level_of_that_hole_above_valence_edge_in_hse06_ev": {"mean": 0.88, "standard_deviation": 0.12, "sites": 6}, "cells_found_to_trap_one_electron_stably_with_nothing_added_in_hse06": "6 of 6", "level_of_that_electron_above_valence_edge_in_hse06_ev": {"mean": 4.74, "standard_deviation": 0.13, "sites": 6}}, "run_times": ["a batch of r²SCAN relaxations in our DFT code, 248 runs (105 to 106 atoms): 16 to 2,370 s each on 16 vCPUs (AMD EPYC, Intel Xeon).", "a batch of r²SCAN single points in our DFT code, 6 runs (105 atoms): 10 to 14 s each on 16 vCPUs (AMD EPYC).", "a batch of HSE06 relaxations in our DFT code, 51 runs (105 to 106 atoms): 86 to 2,877 s each on 16 vCPUs (AMD EPYC, Intel Xeon).", "a batch of HSE06 single points in our DFT code, 12 runs (105 to 106 atoms): 34 to 2,161 s each on 16 vCPUs (AMD EPYC).", "a further HSE06 relaxation in our DFT code, 8 runs (106 atoms): 211 to 1,256 s each on 16 vCPUs (Intel Xeon).", "a further r²SCAN relaxation in our DFT code, 4 runs (106 atoms): 86 to 281 s each on 16 vCPUs (Intel Xeon).", "a further HSE06 single point in our DFT code (106 atoms): 1,621 s on 16 vCPUs (Intel Xeon).", "a further HSE06 single point in our DFT code, with no result, 2 runs (106 atoms): 3 to 5 s each on 8 vCPUs (Intel Xeon).", "a further HSE06 single point in our DFT code, 2 runs (106 atoms): 512 to 671 s each on 8 vCPUs (Intel Xeon).", "a further HSE06 relaxation in our DFT code, 2 runs (106 atoms): 1,542 to 8,744 s each on 8 vCPUs (Intel Xeon).", "a further r²SCAN relaxation in our DFT code, 2 runs (106 atoms): 297 to 422 s each on 8 vCPUs (Intel Xeon)."]}